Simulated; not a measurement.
{"formula": "In3Te3I", "space_group": "Pnma", "property": "spin–orbit splittings at the band edges", "method": {"name": "r²SCAN with spin–orbit coupling", "program": "dft", "known_error": "In our tests on 11 semiconductors with no atom heavier than tellurium, r²SCAN's split-off energies were typically 5% under the measured ones (in Carrier and Wei, arXiv:cond-mat/0403409), while its gaps are usually too narrow, and its spin splittings have had only one test against measurement (Sakano et al., arXiv:1205.3005)."}, "notes": ["The bands, and so the gap, were made self-consistent with spin–orbit coupling, with no atom moved.", "The crystal has an inversion, which with time reversal keeps every level twofold, so no band's spins are split.", "Coordinates of k are in the reciprocal axes of the conventional cell.", "The remaining notes are on the crystal's structure and ground state.", "The gap in r²SCAN+rVV10 is typically 20 to 30% too narrow, by our tests.", "With spin–orbit coupling a gap in r²SCAN+rVV10 is usually too narrow, so it needn't be nearer the real one than the gap without."], "caution": "The crystal's structure or ground state is in some doubt; see the notes after the results.", "values": {"r²SCAN_gap_without_the_coupling_eV": 1.62, "r²SCAN_gap_with_the_coupling_eV": 1.51, "valence_top_at": "near k = (0.27, 0, 0)", "conduction_bottom_at": "Γ", "valence_spin_splitting_meV": 0, "valence_spin_splitting_coefficient_α_eV_Å": 0, "conduction_spin_splitting_meV": 0, "conduction_spin_splitting_coefficient_α_eV_Å": 0}, "structure": {"cell": {"a": 11.728, "b": 4.323, "c": 20.118}, "sites": [["In", "4c", 0.0554, 0.25, 0.1055], ["In", "4c", 0.1528, 0.25, 0.6326], ["In", "4c", 0.1793, 0.25, 0.9872], ["Te", "4c", 0.0891, 0.25, 0.8565], ["Te", "4c", 0.1598, 0.25, 0.4929], ["Te", "4c", 0.2404, 0.25, 0.1983], ["I", "4c", 0.4303, 0.25, 0.8273]], "relaxed_in": "r²SCAN+rVV10", "starting_structure": "a measured one from the Crystallography Open Database"}, "ground_state": {"method": "r²SCAN+rVV10", "program": "dft", "energy_above_hull_meV_per_atom": 0, "magnetic_order": "none"}, "notes_on_the_results": {"notes": ["Without the coupling, neither edge is a threefold level that lies clear of the other bands, so no split-off energy is given.", "The remaining notes are on the crystal's structure and ground state.", "The ground state's band edges weren't searched for again with spin–orbit coupling, so its gap with that may be too wide."]}, "run_times": {"this_property": ["r²SCAN single point (28 atoms, 10 k-points): 16 s on 4 vCPUs (Intel Xeon).", "r²SCAN single point (28 atoms, 42 k-points): 16 s on 16 vCPUs (AMD EPYC).", "r²SCAN single point with band energies, 2 runs (28 atoms, 10 k-points): 16 s (bands at 17 k-points) and 28 s (bands at 49 k-points) on 16 vCPUs (AMD EPYC).", "r²SCAN+SOC single point with band energies (28 atoms, 10 k-points, with a search for the band edges over many further k-points): 52 s on 16 vCPUs (AMD EPYC).", "Together these used 31 vCPU-minutes."]}}